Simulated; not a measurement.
{"formula": "Ag5AuZn2", "space_group": "Pbam", "property": "Mössbauer parameters", "of": {"nucleus": "197Au"}, "method": {"name": "r²SCAN", "program": "dft", "known_error": "Those of linear gold(I) were 11 to 38% too small, and those of square-planar gold(III) up to 1.9 mm/s off, most of all where the measured one is near zero."}, "notes": ["Spin–orbit coupling is left out, which can move the gradients at and beside Au. In our tests it moved some heavy elements' by next to nothing, and Bi's in Bi₂Se₃ by over half."], "values": {"sites": {"Au": {"isomer_shift_mm_per_s": null, "quadrupole_splitting_mm_per_s": -0.88, "Vzz_1e21_V_per_m2": -8.13, "asymmetry": 0.38, "Vzz_axis": "at 87° to its shortest bond (to Zn)"}}}, "structure": {"cell": {"a": 5.729, "b": 11.467, "c": 4.017}, "sites": [["Ag", "2a", 0, 0, 0], ["Ag", "4g", 0.0189, 0.249, 0], ["Ag", "4h", 0.235, 0.8717, 0.5], ["Au", "2c", 0, 0.5, 0], ["Zn", "4h", 0.2326, 0.6209, 0.5]], "relaxed_in": "r²SCAN", "starting_structure": "a calculated one from the Alexandria database"}, "ground_state": {"method": "r²SCAN", "program": "dft", "energy_above_hull_meV_per_atom": 24, "magnetic_order": "none"}, "notes_on_the_results": {"notes": ["The parameters are for atoms at rest. Velocities are for the γ ray of 77.3 keV. The splitting has the sign of eQVzz, for the ground level's tabulated quadrupole moment Q of +547 mb (Stone, IAEA, INDC(NDS)-0833, 2021).", "At Au the isomer shift comes out as +1.92 mm/s.", "By Löwdin's projections in the DFT code, Au's d orbitals hold 9.79 electrons, and dxy + dx²−y² − (dxz + dyz)/2 − dz² is −0.01, with z along the axis of Vzz. These counts move charge from anions to cations, so they compare only between sites with like neighbours, and to about 0.03 electron. A positive imbalance makes Vzz more positive, but uneven p orbitals, which aren't counted, often outweigh it.", "The isomer shift is against a source in Pt, from the density at the nucleus by a straight line that is fitted to the measured shifts of 12 sites. It misses those by nearly a fifth of their range, so the shift isn't given as a value."]}, "run_times": {"this_property": ["r²SCAN single point with electric field gradients (16 atoms, 704 k-points): 3.7 min on 4 vCPUs (Intel Xeon).", "r²SCAN single point with electric field gradients on a coarser k-mesh as a check (16 atoms, 324 k-points): 91 s on 4 vCPUs (Intel Xeon).", "r²SCAN single point (16 atoms, 324 k-points): 14 s on 16 vCPUs (AMD EPYC).", "Together these used 25 vCPU-minutes."]}}